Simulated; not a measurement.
{"material": "amorphous Ta₀.₈Sc₀.₂O₁.₆₇N₀.₄₂ on Si", "family": "amorphous insulators on silicon, germanium and other cubic channels", "design": {"channel": "Si", "host": "Ta", "guest": "Sc", "share": 0.2, "nitrogen": 0.2}, "what": "one periodic stack of amorphous Ta₀.₈Sc₀.₂O₁.₆₇N₀.₄₂ and Si(001), with two interfaces", "formula": "Sc7Ta29N18O72Si88", "method": "A stack is periodic, with two abrupt interfaces on Si(001), and has no native oxide, interlayer, hydrogen or fixed charge. The insulator has just enough extra anions to take the electrons of the faces' cut bonds. The insulator was melted and quenched between the faces by the learned potential PET-MAD, with every mass set to 25 u, under restraints that keep the channel whole, its back bonds free of anions, the anions apart and the film unpolarised. Then r²SCAN relaxed it for up to about eight steps at one k-point, with the channel's inner planes held, and lined up the two sides by the potentials at their atoms. The insulator's edges are medians over 6 cells of the glass alone, which PET-MAD quenched and r²SCAN relaxed. They are from PBE0 with 1/ε∞ of exact exchange, in one snapshot of PET-MAD's zero-point and 300 K vibrations. The channel's edges are HSE06's at r²SCAN's lattice, with the valence edge raised as spin–orbit coupling raises r²SCAN's. The code is our DFT code, but for the channel's lattice and spin–orbit shift and the glass's ε∞, which are VASP's.", "check_against_measurements": {"summary": "This method failed its check, against internal photoemission from one group on 12 channels and photoemission from seven groups on silicon. Between channels, a change in the insulator's conduction edge over the channel's valence edge was 0.68 eV off (root mean square), where 0.5 was allowed and predicting no change gives 0.70. A change of insulator was 0.69 eV off for electrons, against 0.64, and 0.87 for holes, against 0.92. Without silica, both were about twice as far off as predicting no change. Against internal photoemission, the conduction edges of insulators other than silica lay 0.5 eV too low on silicon, on average, and 0.5 eV too high on germanium. Barriers for holes were 0.7 eV too high on average, and Al₂O₃'s and HfO₂'s on silicon 0.9 to 2.3 eV too high. Nine of the alloy channels weren't compared, SiGe among them. The channel's gap, which the barrier for electrons subtracts, is unchecked, as are the density, the permittivity and the bonds.", "properties": {}}, "caveats": ["The potential feels no long-range field, and it sets where the ions near the interface end up, and so the interface's dipole. Melting eight pairs again in r²SCAN moved their mean barriers by up to 0.7 eV, and the standard errors leave that out.", "A stack has a gap if r²SCAN gives it over 0.3 eV at its one k-point. The others are averaged in, and the mean is unsound if they are the majority.", "By our own rule, a cell is partly crystallised if its cations' strongest Bragg peak is over half a perfect crystal's. Glassy ones have 0.15 to 0.4 of it, and some lie between.", "The hybrid's gaps of these glasses can miss those of real films by about 2 eV either way. Silica's is 9.9 eV against a measured 8.9 (Afanas'ev and Stesmans, 2000)."], "against_photoemission": "This very pair wasn't compared. In the check's Ta₂O₅ on Si, the barrier for holes is 0.53 eV above one group's measured value. Nitrogen moves the valence edge, and this design may miss by another amount.", "this_stack": {"electron_barrier_ev": 0.142, "hole_barrier_ev": 2.976, "r2scan_gap_at_one_k_point_ev": 0.265}, "mean_of_all_stacks": {"electron_barrier_ev": 0.423, "hole_barrier_ev": 2.696, "percent_with_a_gap": 90.0}, "partly_crystallised": false, "strongest_bragg_peak_of_the_cations": 0.285, "mean_atom_of_the_channel_faces": {"bonds_to_insulator_anions": 2.062, "bonds_to_insulator_cations": 0.0, "bonds_along_the_face": 0.0, "share_with_under_four_bonds": 0.0}, "largest_force_left_ev_angstrom": 0.096, "quench_ps": 13.8, "structure_from_learned_potential": {"lattice_angstrom": [[10.88, 0.0, 0.0], [0.0, 10.88, 0.0], [0.0, 0.0, 31.611]], "sites_fractional": [["Si", 0.0208, 0.009, 0.4247], ["Si", 0.2156, 0.2258, 0.4327], ["Si", 0.9594, 0.4849, 0.4381], ["Si", 0.2608, 0.7772, 0.4311], ["Si", 0.4532, 0.9905, 0.4406], ["Si", 0.7647, 0.2744, 0.4219], ["Si", 0.525, 0.507, 0.4287], ["Si", 0.7194, 0.7208, 0.4305], ["Si", 0.1159, 0.3825, 0.3941], ["Si", 0.3679, 0.1276, 0.3891], ["Si", 0.1325, 0.8756, 0.3818], ["Si", 0.3691, 0.6223, 0.3924], ["Si", 0.6279, 0.3822, 0.3799], ["Si", 0.8732, 0.1208, 0.3861], ["Si", 0.6124, 0.8846, 0.396], ["Si", 0.8692, 0.6248, 0.3874], ["Si", 0.001, 0.2526, 0.3459], ["Si", 0.2544, 0.0049, 0.3422], ["Si", 0.9987, 0.7485, 0.3443], ["Si", 0.2467, 0.4986, 0.3476], ["Si", 0.4964, 0.2479, 0.3444], ["Si", 0.7427, 0.9945, 0.3465], ["Si", 0.497, 0.7513, 0.3484], ["Si", 0.755, 0.5048, 0.3408], ["Si", 0.125, 0.125, 0.3012], ["Si", 0.375, 0.375, 0.3012], ["Si", 0.125, 0.625, 0.3012], ["Si", 0.375, 0.875, 0.3012], ["Si", 0.625, 0.125, 0.3012], ["Si", 0.875, 0.375, 0.3012], ["Si", 0.625, 0.625, 0.3012], ["Si", 0.875, 0.875, 0.3012], ["Si", 0.0, 0.0, 0.2581], ["Si", 0.25, 0.25, 0.2581], ["Si", 0.0, 0.5, 0.2581], ["Si", 0.25, 0.75, 0.2581], ["Si", 0.5, 0.0, 0.2581], ["Si", 0.75, 0.25, 0.2581], ["Si", 0.5, 0.5, 0.2581], ["Si", 0.75, 0.75, 0.2581], ["Si", 0.125, 0.375, 0.2151], ["Si", 0.375, 0.125, 0.2151], ["Si", 0.125, 0.875, 0.2151], ["Si", 0.375, 0.625, 0.2151], ["Si", 0.625, 0.375, 0.2151], ["Si", 0.875, 0.125, 0.2151], ["Si", 0.625, 0.875, 0.2151], ["Si", 0.875, 0.625, 0.2151], ["Si", 0.0, 0.25, 0.1721], ["Si", 0.25, 0.0, 0.1721], ["Si", 0.0, 0.75, 0.1721], ["Si", 0.25, 0.5, 0.1721], ["Si", 0.5, 0.25, 0.1721], ["Si", 0.75, 0.0, 0.1721], ["Si", 0.5, 0.75, 0.1721], ["Si", 0.75, 0.5, 0.1721], ["Si", 0.125, 0.125, 0.1291], ["Si", 0.375, 0.375, 0.1291], ["Si", 0.125, 0.625, 0.1291], ["Si", 0.375, 0.875, 0.1291], ["Si", 0.625, 0.125, 0.1291], ["Si", 0.875, 0.375, 0.1291], ["Si", 0.625, 0.625, 0.1291], ["Si", 0.875, 0.875, 0.1291], ["Si", 0.9972, 0.0052, 0.0862], ["Si", 0.2488, 0.2472, 0.0859], ["Si", 0.9976, 0.5055, 0.0848], ["Si", 0.2516, 0.7468, 0.0874], ["Si", 0.5038, 0.001, 0.0846], ["Si", 0.7481, 0.2479, 0.0856], ["Si", 0.4995, 0.504, 0.0869], ["Si", 0.7501, 0.7504, 0.083], ["Si", 0.1209, 0.3727, 0.0448], ["Si", 0.3775, 0.1279, 0.0414], ["Si", 0.1277, 0.8767, 0.0476], ["Si", 0.3785, 0.6284, 0.0434], ["Si", 0.6246, 0.3802, 0.0447], ["Si", 0.8696, 0.1238, 0.0407], ["Si", 0.6212, 0.8727, 0.0396], ["Si", 0.8811, 0.6309, 0.0368], ["Si", 0.9697, 0.2786, 0.0015], ["Si", 0.267, 0.9781, 0.0039], ["Si", 0.0013, 0.7831, 0.9969], ["Si", 0.2646, 0.4801, 0.0046], ["Si", 0.4775, 0.2834, 0.0018], ["Si", 0.773, 0.9737, 0.9958], ["Si", 0.4669, 0.7671, 0.9899], ["Si", 0.7599, 0.4844, 0.9992], ["N", 0.3704, 0.8666, 0.4492], ["O", 0.5562, 0.8478, 0.6544], ["N", 0.2272, 0.551, 0.8699], ["O", 0.5378, 0.2501, 0.954], ["N", 0.8804, 0.4932, 0.6615], ["Ta", 0.3385, 0.3631, 0.7561], ["O", 0.1942, 0.4614, 0.7704], ["Ta", 0.9819, 0.7531, 0.4839], ["O", 0.3486, 0.0774, 0.5802], ["O", 0.4219, 0.2928, 0.5458], ["O", 0.3689, 0.8813, 0.9845], ["N", 0.6793, 0.3649, 0.6829], ["Ta", 0.1198, 0.9414, 0.9134], ["Ta", 0.0526, 0.5019, 0.858], ["N", 0.4711, 0.2235, 0.7475], ["O", 0.2649, 0.0266, 0.7517], ["O", 0.2851, 0.0141, 0.6595], ["Ta", 0.3832, 0.8703, 0.6687], ["O", 0.0925, 0.3115, 0.848], ["O", 0.88, 0.0724, 0.5412], ["O", 0.9455, 0.3376, 0.5281], ["O", 0.3328, 0.2585, 0.8903], ["Ta", 0.5687, 0.2319, 0.6925], ["O", 0.8897, 0.8808, 0.9852], ["O", 0.0317, 0.1402, 0.759], ["O", 0.7306, 0.0294, 0.9493], ["O", 0.1727, 0.5379, 0.6697], ["O", 0.5088, 0.4823, 0.8956], ["O", 0.3485, 0.0461, 0.8313], ["O", 0.2492, 0.8517, 0.89], ["Ta", 0.7055, 0.9219, 0.677], ["Ta", 0.1995, 0.6267, 0.6178], ["Ta", 0.8056, 0.4182, 0.7253], ["N", 0.6056, 0.2317, 0.8642], ["Sc", 0.2425, 0.616, 0.733], ["O", 0.6523, 0.0937, 0.6762], ["O", 0.0532, 0.4166, 0.6032], ["Sc", 0.2378, 0.6645, 0.9271], ["O", 0.0866, 0.1664, 0.6605], ["O", 0.4681, 0.9737, 0.7146], ["Ta", 0.6829, 0.9187, 0.7927], ["O", 0.5309, 0.9949, 0.8933], ["Ta", 0.5377, 0.2536, 0.4947], ["O", 0.0498, 0.6674, 0.7337], ["Ta", 0.9873, 0.2577, 0.8991], ["O", 0.106, 0.1237, 0.4406], ["Ta", 0.2385, 0.1725, 0.8497], ["O", 0.9701, 0.4707, 0.8041], ["O", 0.1463, 0.731, 0.463], ["O", 0.3013, 0.7644, 0.6251], ["Ta", 0.7504, 0.4192, 0.6251], ["O", 0.9881, 0.8028, 0.5375], ["Ta", 0.5832, 0.2762, 0.8], ["O", 0.2396, 0.2392, 0.7955], ["Ta", 0.4951, 0.3123, 0.9004], ["O", 0.3813, 0.4857, 0.7199], ["O", 0.9703, 0.3568, 0.7219], ["Ta", 0.8455, 0.7958, 0.8641], ["O", 0.6226, 0.6123, 0.446], ["O", 0.9792, 0.6695, 0.8494], ["N", 0.9666, 0.4322, 0.9026], ["O", 0.1826, 0.0184, 0.9629], ["Sc", 0.0983, 0.3563, 0.6641], ["O", 0.5774, 0.4293, 0.6048], ["O", 0.2633, 0.2488, 0.481], ["O", 0.215, 0.9796, 0.5084], ["Ta", 0.1394, 0.0976, 0.7182], ["Ta", 0.6873, 0.0699, 0.8924], ["O", 0.8087, 0.7519, 0.4711], ["Sc", 0.4265, 0.8857, 0.8596], ["O", 0.8585, 0.3737, 0.4451], ["O", 0.8319, 0.5254, 0.5775], ["O", 0.8291, 0.7766, 0.6691], ["N", 0.4452, 0.4049, 0.8103], ["O", 0.4107, 0.6688, 0.9502], ["Ta", 0.4361, 0.0275, 0.7685], ["N", 0.7173, 0.3446, 0.7738], ["O", 0.8608, 0.3764, 0.9879], ["Ta", 0.926, 0.6419, 0.6878], ["O", 0.4962, 0.4043, 0.4665], ["Ta", 0.5909, 0.6401, 0.9205], ["O", 0.6626, 0.2545, 0.5368], ["O", 0.1898, 0.5367, 0.9655], ["N", 0.1077, 0.0949, 0.8811], ["O", 0.8386, 0.9851, 0.6415], ["O", 0.2535, 0.2895, 0.621], ["Ta", 0.3783, 0.566, 0.8374], ["Sc", 0.067, 0.3227, 0.7762], ["O", 0.6785, 0.5306, 0.9581], ["O", 0.3202, 0.7706, 0.7089], ["O", 0.9615, 0.8865, 0.8979], ["N", 0.8184, 0.2694, 0.6092], ["O", 0.0256, 0.227, 0.9565], ["Sc", 0.0448, 0.9892, 0.537], ["O", 0.3701, 0.3813, 0.9867], ["Ta", 0.9903, 0.8996, 0.6452], ["O", 0.6696, 0.2183, 0.4569], ["O", 0.0941, 0.7756, 0.9545], ["O", 0.8069, 0.7781, 0.8034], ["N", 0.0843, 0.9695, 0.6022], ["O", 0.3294, 0.6541, 0.792], ["Ta", 0.1999, 0.1129, 0.6123], ["O", 0.594, 0.7757, 0.9593], ["O", 0.9853, 0.9306, 0.4679], ["N", 0.8166, 0.591, 0.736], ["Ta", 0.8282, 0.2281, 0.5517], ["O", 0.1159, 0.6139, 0.5646], ["N", 0.5102, 0.8822, 0.7977], ["Ta", 0.9864, 0.4892, 0.557], ["O", 0.0453, 0.7255, 0.6421], ["O", 0.4645, 0.258, 0.6484], ["Sc", 0.9317, 0.6438, 0.783], ["O", 0.1427, 0.1596, 0.5553], ["O", 0.3312, 0.5163, 0.6005], ["Ta", 0.3, 0.1148, 0.5225], ["O", 0.468, 0.6953, 0.868], ["N", 0.7288, 0.9193, 0.7351], ["O", 0.9779, 0.5571, 0.486], ["N", 0.4609, 0.0932, 0.486], ["N", 0.7278, 0.7016, 0.8905], ["O", 0.0583, 0.9475, 0.6966], ["N", 0.7557, 0.9586, 0.8523], ["Ta", 0.4129, 0.363, 0.6005], ["O", 0.2119, 0.2723, 0.7167], ["O", 0.837, 0.1879, 0.8904], ["O", 0.6099, 0.092, 0.7909]]}, "structure_after_r2scan": {"lattice_angstrom": [[10.88, 0.0, 0.0], [0.0, 10.88, 0.0], [0.0, 0.0, 31.611]], "sites_fractional": [["Si", 0.0229, 0.0109, 0.4237], ["Si", 0.2164, 0.2254, 0.4327], ["Si", 0.9591, 0.484, 0.4376], ["Si", 0.2618, 0.7774, 0.4301], ["Si", 0.4572, 0.9878, 0.4386], ["Si", 0.7675, 0.2754, 0.42], ["Si", 0.5281, 0.5069, 0.4276], ["Si", 0.7213, 0.7192, 0.4292], ["Si", 0.1172, 0.3833, 0.3948], ["Si", 0.3684, 0.128, 0.3895], ["Si", 0.1341, 0.8773, 0.3814], ["Si", 0.3697, 0.6213, 0.393], ["Si", 0.6286, 0.3822, 0.379], ["Si", 0.8743, 0.1203, 0.3857], ["Si", 0.6153, 0.8833, 0.3959], ["Si", 0.8707, 0.6246, 0.387], ["Si", 0.0023, 0.253, 0.3458], ["Si", 0.2551, 0.0064, 0.3417], ["Si", 0.0, 0.7499, 0.344], ["Si", 0.2479, 0.4992, 0.3474], ["Si", 0.4961, 0.2474, 0.344], ["Si", 0.7432, 0.9942, 0.346], ["Si", 0.4979, 0.7505, 0.3483], ["Si", 0.7559, 0.5049, 0.3402], ["Si", 0.125, 0.125, 0.3012], ["Si", 0.375, 0.375, 0.3012], ["Si", 0.125, 0.625, 0.3012], ["Si", 0.375, 0.875, 0.3012], ["Si", 0.625, 0.125, 0.3012], ["Si", 0.875, 0.375, 0.3012], ["Si", 0.625, 0.625, 0.3012], ["Si", 0.875, 0.875, 0.3012], ["Si", 0.0, 0.0, 0.2581], ["Si", 0.25, 0.25, 0.2581], ["Si", 0.0, 0.5, 0.2581], ["Si", 0.25, 0.75, 0.2581], ["Si", 0.5, 0.0, 0.2581], ["Si", 0.75, 0.25, 0.2581], ["Si", 0.5, 0.5, 0.2581], ["Si", 0.75, 0.75, 0.2581], ["Si", 0.125, 0.375, 0.2151], ["Si", 0.375, 0.125, 0.2151], ["Si", 0.125, 0.875, 0.2151], ["Si", 0.375, 0.625, 0.2151], ["Si", 0.625, 0.375, 0.2151], ["Si", 0.875, 0.125, 0.2151], ["Si", 0.625, 0.875, 0.2151], ["Si", 0.875, 0.625, 0.2151], ["Si", 0.0, 0.25, 0.1721], ["Si", 0.25, 0.0, 0.1721], ["Si", 0.0, 0.75, 0.1721], ["Si", 0.25, 0.5, 0.1721], ["Si", 0.5, 0.25, 0.1721], ["Si", 0.75, 0.0, 0.1721], ["Si", 0.5, 0.75, 0.1721], ["Si", 0.75, 0.5, 0.1721], ["Si", 0.125, 0.125, 0.1291], ["Si", 0.375, 0.375, 0.1291], ["Si", 0.125, 0.625, 0.1291], ["Si", 0.375, 0.875, 0.1291], ["Si", 0.625, 0.125, 0.1291], ["Si", 0.875, 0.375, 0.1291], ["Si", 0.625, 0.625, 0.1291], ["Si", 0.875, 0.875, 0.1291], ["Si", 0.9989, 0.0031, 0.0862], ["Si", 0.2503, 0.2448, 0.0857], ["Si", 0.9996, 0.5027, 0.0848], ["Si", 0.2542, 0.7436, 0.0875], ["Si", 0.5062, 0.9987, 0.0847], ["Si", 0.7498, 0.2456, 0.0857], ["Si", 0.5004, 0.5021, 0.0869], ["Si", 0.7515, 0.7493, 0.083], ["Si", 0.1214, 0.3686, 0.0443], ["Si", 0.3786, 0.1228, 0.041], ["Si", 0.1297, 0.8733, 0.0481], ["Si", 0.378, 0.6232, 0.0426], ["Si", 0.6256, 0.3766, 0.045], ["Si", 0.8703, 0.1199, 0.0404], ["Si", 0.6211, 0.8691, 0.0389], ["Si", 0.8822, 0.6276, 0.0369], ["Si", 0.9705, 0.2735, 0.0017], ["Si", 0.2709, 0.9692, 0.004], ["Si", 0.0033, 0.7795, 0.998], ["Si", 0.2659, 0.4741, 0.0045], ["Si", 0.4793, 0.2788, 0.0022], ["Si", 0.7755, 0.9685, 0.9961], ["Si", 0.4726, 0.7598, 0.992], ["Si", 0.763, 0.4784, 0.0], ["N", 0.3719, 0.8663, 0.4486], ["O", 0.5597, 0.8361, 0.6538], ["N", 0.2338, 0.5404, 0.8691], ["O", 0.5411, 0.2425, 0.9543], ["N", 0.8942, 0.4812, 0.6607], ["Ta", 0.3456, 0.3518, 0.7552], ["O", 0.2011, 0.4498, 0.7694], ["Ta", 0.9831, 0.7548, 0.4829], ["O", 0.3558, 0.0687, 0.5796], ["O", 0.4343, 0.2858, 0.5466], ["O", 0.3692, 0.8705, 0.9834], ["N", 0.6938, 0.3536, 0.6811], ["Ta", 0.1238, 0.928, 0.9144], ["Ta", 0.0587, 0.489, 0.8567], ["N", 0.4777, 0.2114, 0.7475], ["O", 0.2679, 0.0139, 0.7498], ["O", 0.2871, 0.0021, 0.6594], ["Ta", 0.386, 0.8568, 0.6672], ["O", 0.0992, 0.2985, 0.8473], ["O", 0.8895, 0.0749, 0.5383], ["O", 0.9728, 0.3382, 0.5286], ["O", 0.339, 0.247, 0.8893], ["Ta", 0.582, 0.2216, 0.6933], ["O", 0.8931, 0.877, 0.9845], ["O", 0.0386, 0.1287, 0.7562], ["O", 0.7333, 0.019, 0.9482], ["O", 0.1805, 0.5307, 0.6711], ["O", 0.5113, 0.473, 0.8934], ["O", 0.3504, 0.0335, 0.83], ["O", 0.2528, 0.8412, 0.8901], ["Ta", 0.7099, 0.9086, 0.6758], ["Ta", 0.2018, 0.6089, 0.6154], ["Ta", 0.8149, 0.4052, 0.7243], ["N", 0.6081, 0.2201, 0.8634], ["Sc", 0.2503, 0.6047, 0.7322], ["O", 0.6647, 0.0841, 0.676], ["O", 0.0788, 0.4398, 0.6033], ["Sc", 0.2448, 0.6559, 0.9277], ["O", 0.0936, 0.1633, 0.6585], ["O", 0.473, 0.9687, 0.7128], ["Ta", 0.6857, 0.9066, 0.7917], ["O", 0.534, 0.9848, 0.892], ["Ta", 0.5472, 0.253, 0.4929], ["O", 0.0549, 0.6586, 0.734], ["Ta", 0.9925, 0.2438, 0.8987], ["O", 0.1062, 0.1246, 0.4414], ["Ta", 0.243, 0.1614, 0.8493], ["O", 0.9755, 0.4572, 0.8023], ["O", 0.1462, 0.7304, 0.4618], ["O", 0.3036, 0.7491, 0.6256], ["Ta", 0.7628, 0.4117, 0.6231], ["O", 0.9883, 0.8027, 0.537], ["Ta", 0.5893, 0.2648, 0.7995], ["O", 0.2472, 0.2283, 0.7947], ["Ta", 0.5002, 0.3029, 0.9007], ["O", 0.39, 0.4742, 0.7191], ["O", 0.9796, 0.3455, 0.7208], ["Ta", 0.8491, 0.7837, 0.8635], ["O", 0.6252, 0.6112, 0.4457], ["O", 0.9824, 0.6557, 0.8482], ["N", 0.9717, 0.4199, 0.9007], ["O", 0.1857, 0.0098, 0.9628], ["Sc", 0.1042, 0.3525, 0.663], ["O", 0.5896, 0.4212, 0.6051], ["O", 0.2656, 0.2457, 0.4816], ["O", 0.2222, 0.9783, 0.5071], ["Ta", 0.146, 0.0871, 0.7151], ["Ta", 0.6919, 0.0582, 0.8915], ["O", 0.8109, 0.7508, 0.4699], ["Sc", 0.4298, 0.8758, 0.8591], ["O", 0.8574, 0.3732, 0.4463], ["O", 0.8451, 0.522, 0.5765], ["O", 0.8309, 0.7617, 0.6693], ["N", 0.4549, 0.3938, 0.8086], ["O", 0.417, 0.6569, 0.9503], ["Ta", 0.439, 0.0166, 0.7668], ["N", 0.7247, 0.3277, 0.7714], ["O", 0.8631, 0.3718, 0.9866], ["Ta", 0.9335, 0.6314, 0.6875], ["O", 0.501, 0.403, 0.466], ["Ta", 0.5935, 0.6317, 0.9217], ["O", 0.6803, 0.2653, 0.5325], ["O", 0.1917, 0.528, 0.9643], ["N", 0.1139, 0.0848, 0.8817], ["O", 0.8399, 0.9667, 0.6377], ["O", 0.2655, 0.2816, 0.6207], ["Ta", 0.3861, 0.5553, 0.8377], ["Sc", 0.0752, 0.3092, 0.7753], ["O", 0.6812, 0.5215, 0.9581], ["O", 0.3294, 0.7621, 0.7096], ["O", 0.9665, 0.8742, 0.896], ["N", 0.832, 0.2648, 0.606], ["O", 0.0254, 0.2184, 0.9565], ["Sc", 0.0522, 0.9867, 0.5354], ["O", 0.3727, 0.3762, 0.9861], ["Ta", 0.9942, 0.8866, 0.6419], ["O", 0.6714, 0.2129, 0.454], ["O", 0.0963, 0.7699, 0.9551], ["O", 0.8065, 0.7637, 0.8031], ["N", 0.0923, 0.9619, 0.6011], ["O", 0.3379, 0.6402, 0.7914], ["Ta", 0.2085, 0.105, 0.611], ["O", 0.5964, 0.7685, 0.9585], ["O", 0.9885, 0.9308, 0.4671], ["N", 0.8234, 0.5777, 0.7348], ["Ta", 0.8443, 0.2319, 0.5478], ["O", 0.1293, 0.6192, 0.5601], ["N", 0.5132, 0.8706, 0.7958], ["Ta", 0.9991, 0.4951, 0.5536], ["O", 0.0484, 0.7124, 0.6399], ["O", 0.4771, 0.2516, 0.6498], ["Sc", 0.9354, 0.6318, 0.7828], ["O", 0.1488, 0.1543, 0.556], ["O", 0.3413, 0.5071, 0.6001], ["Ta", 0.3107, 0.1109, 0.5209], ["O", 0.4717, 0.6875, 0.8671], ["N", 0.7344, 0.908, 0.7341], ["O", 0.9801, 0.5553, 0.4863], ["N", 0.4673, 0.0912, 0.4853], ["N", 0.73, 0.6935, 0.8905], ["O", 0.0577, 0.94, 0.6932], ["N", 0.7599, 0.9473, 0.851], ["Ta", 0.4235, 0.3548, 0.6009], ["O", 0.2204, 0.2607, 0.7158], ["O", 0.8418, 0.1757, 0.8889], ["O", 0.6152, 0.0795, 0.7894]]}, "definitions": "The barrier for holes is the channel's valence edge less the insulator's, and that for electrons is the insulator's conduction edge less the channel's. By our own rule, the glass's valence edge passes over one filled level for every 20 anions, which in oxides usually puts it 0.2 to 0.7 eV under the highest, and with nitrogen can put it further. Its conduction edge passes over up to as many empty levels that are spread over fewer than ten atoms.", "run_times": ["r²SCAN and HSE06 on the channel's crystal in our DFT code (8 atoms): 26 s on 16 vCPUs (Intel Xeon).", "melt, quench and vibrations of the glass with PET-MAD, 6 runs (96 atoms): 1,120 to 2,317 s each on 4 vCPUs (AMD EPYC, Intel Xeon).", "r²SCAN relaxation of the glass in our DFT code, 6 runs (96 atoms): 196 to 384 s each on 16 vCPUs (AMD EPYC, Intel Xeon).", "levels of the glass in our DFT code, once with HSE06 and twice with dielectric-dependent PBE0, 6 runs (96 atoms): 262 to 320 s each on 16 vCPUs (AMD EPYC, Intel Xeon).", "melt and quench of the insulator on the channel with PET-MAD, 10 runs (214 atoms): 662 to 1,153 s each on 16 vCPUs (AMD EPYC, Intel Xeon).", "r²SCAN relaxation of the stack in our DFT code, 10 runs (214 atoms): 136 to 565 s each on 16 vCPUs (AMD EPYC, Intel Xeon)."]}